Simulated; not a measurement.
{"formula": "CsNd2CuSe4", "space_group": "Cmcm", "property": "band gap", "method": {"name": "HSE06, without phonons or spin–orbit coupling", "program": "our DFT code", "known_error": "In our tests on 80 compounds of Cu or Ag, HSE06 missed the measured gap by 0.35 eV on average, and was usually too narrow."}, "notes": ["HSE06's band edges were sought on its k-mesh, at points where the ground state's bands lie at or near their edges, and where its own levels pointed to a narrower gap. So a place that symmetry doesn't fix is usually taken from those bands, and is only rough.", "Real 4f levels can lie within the gap, and absorb light below it.", "Coordinates of k are in the reciprocal axes of the conventional cell.", "The remaining notes are on the crystal's structure and ground state.", "Nd is calculated as trivalent, with its 4f electrons held in the core, so their moment and levels are left out. Its PAW file is pslibrary's, regenerated with an added f projector that was set by agreement with VASP."], "structure": {"cell": {"a": 4.233, "b": 14.82, "c": 14.625}, "sites": [["Cs", "4c", 0, 0.1054, 0.25], ["Nd", "8f", 0, 0.3653, 0.061], ["Cu", "4c", 0, 0.8346, 0.25], ["Se", "4a", 0, 0, 0], ["Se", "4c", 0, 0.4218, 0.25], ["Se", "8f", 0, 0.2603, 0.6118]], "relaxed_in": "r²SCAN+rVV10", "starting_structure": "a calculated one from the Materials Project"}, "values": {"band_gap_eV": 1.59, "gap_type": "indirect", "valence_top_at": "Γ", "conduction_bottom_at": "zone-boundary point k = (0, 1, 0)", "least_direct_gap_eV": 1.68, "least_direct_gap_at": "near k = (0, 1, 0.22)"}, "ground_state": {"method": "r²SCAN+rVV10", "program": "our DFT code", "energy_above_hull_meV_per_atom": 0, "band_gap_eV": 0.95, "magnetic_order_without_4f_moments": "none"}, "run_times": {"this_property": ["Our DFT code, HSE06 single point with band energies (16 atoms, 40 k-points, bands at 3 k-points): 4.7 min on 32 vCPUs (AMD EPYC)."]}}